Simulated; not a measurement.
{"formula": "KCd4Sb3", "space_group": "R-3m", "property": "optical response and colour of a metal", "method": {"name": "r²SCAN+rVV10", "program": "dft", "known_error": "In our tests on 21 metals, its reflectance near 633 nm missed the measured one by 4 percentage points in the median, but by 19 to 28 in copper, TiN and AuAl₂, and in an earlier test by 38 in VN."}, "notes": ["The spectrum is that of independent particles, without local fields or spin–orbit coupling. The free electrons' damping isn't calculated, but taken as 0.1 eV. The transitions between bands are smeared by 0.1 eV, and their lifetimes, which would smooth peaks and dips, are left out.", "A reflectance is a flat surface's at normal incidence, and the colour is that of its mirror reflection in daylight. They and ε are means over polarisations. The film is free-standing and has that mean ε, and the sunlight is AM1.5G. The sphere is far smaller than the wavelength, and a value for a range is a mean over photon energy. The dip is the lowest clear local minimum from 390 to 750 nm, and its place is only rough."], "caution": "Some of these results are doubtful; see the notes after them.", "values": {"unscreened_plasma_energy_of_free_electrons_eV": null, "polarisation_of_plasmon_and_onset": "none, as they are those of the mean ε", "lowest_plasmon_eV": null, "interband_onset_eV": null, "reflectance_percent": {"450 nm": 51, "550 nm": 44, "633 nm": 38, "650 nm": 37}, "permittivity_at_633_nm": {"ε1": 15, "ε2": 7.4}, "dip_in_reflectance": {"wavelength_nm": 700, "reflectance_percent": 37}, "interband_ε2": {"0.5 eV": 0.77, "0.75 eV": 0.73, "1 eV": 5.0, "1.25 eV": 13, "1.5 eV": 9.9, "2 eV": 7.5, "3 eV": 18, "5 eV": 6.4}, "colour_CIELAB": {"L*": 72, "a*": -4, "b*": -8, "C*": 9}, "sunlight_absorbed_by_an_opaque_piece_percent": 58, "daylight_through_a_10_nm_film_percent": 30, "width_of_hyperbolic_range_eV": 0.0, "absorption_of_a_small_sphere_in_water_um2_per_um3": {"400 to 700 nm": 8.0, "700 to 1350 nm": 3.0}, "mean_interband_ε2_from_800_to_2500_nm": 6.1}, "structure": {"cell": {"a": 4.744, "c": 37.484}, "sites": [["K", "3a", 0, 0, 0], ["Cd", "6c", 0, 0, 0.1987], ["Cd", "6c", 0, 0, 0.412], ["Sb", "3b", 0, 0, 0.5], ["Sb", "6c", 0, 0, 0.2736]], "relaxed_in": "r²SCAN+rVV10", "starting_structure": "a guess, made by putting other elements into another crystal's structure, and relaxing or resizing it with learned potentials"}, "ground_state": {"method": "r²SCAN+rVV10", "program": "dft", "energy_above_hull_meV_per_atom": 0, "magnetic_order": "none"}, "notes_on_the_results": {"notes": ["In this method it is a semimetal, whose few free carriers depend on how the Fermi level is smeared. Their plasma energy comes out about 0.6 eV (0.7 across c and 0.2 along c), which is too rough to count as a value, and the plasmon gets none either.", "Up to 8 eV, the mean ε₂ of the transitions between bands has local peaks of 13 at 1.3 eV, 22 at 2.7 eV and 18 at 3.6 eV. It is already over 1 at 0.3 eV, the lowest energy that is looked at, so no onset is given. But it falls under 1 higher up. Counting only energies below 5 eV, it stays there longest from 0.37 eV, and that stretch ends at 0.81 eV.", "Between 0.5 and 5 eV, a small sphere of it in water absorbs with its most prominent peak at 1.62 eV, where its cross-section for each volume is 4.6 μm² per μm³ and ε is 11 + 10i for the polarisation that absorbs most. By 5 eV that cross-section has risen further, to 74. The sphere's plasmon needs ε₁ near −3.5 and a small ε₂.", "From 3.61 eV to 3.69 eV, ε₁ is negative for one polarisation and positive for another. But to count as hyperbolic it has to be larger in size than ε₂ in both, and no such range is 0.05 eV wide. Within that stretch it comes nearest at 3.65 eV, where ε is −0.80 + 18i across c and 0.84 + 20i along c.", "The remaining notes are on the crystal's structure and ground state.", "The ground state's bands, in r²SCAN+rVV10, touch or overlap only slightly, and that functional can close a real gap."]}, "run_times": {"this_property": ["r²SCAN+rVV10 single point with independent-particle optics (8 atoms, 338 k-points, 169-point k-mesh for the optics, 134 bands, k·p interpolation between the k-points): 76 s on 4 vCPUs (Intel Xeon)."]}}